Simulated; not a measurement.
{"formula": "BaSnO2", "space_group": "P2_1/c", "property": "infrared spectrum", "method": {"name": "r²SCAN, from the harmonic vibrations at Γ and the Born charges", "program": "dft", "known_error": "In our tests of r²SCAN on 200 measured infrared and Raman lines of 41 crystals, half of the frequencies were within 1.6% and nine in ten within 7%, soft ones worst, but no intensity was compared with a measurement."}, "notes": ["By symmetry, the optical modes are 12Ag + 12Bg, seen in Raman spectra alone; and 11Au + 10Bu, seen in infrared spectra alone.", "Only a few kinds of bond are examined in naming a mode's motion, so it may also stretch others.", "The lines are at their harmonic, transverse frequencies. Stability away from Γ wasn't calculated. Intensities are areas, averaged over directions and for a mole of the formula as it's written. A relative one has the largest as 100, and is null where symmetry forbids the line. Brackets give the direction of the field that is absorbed. Only the main shares of the kinetic energy are given.", "The values leave out spin–orbit coupling.", "The remaining notes are on the crystal's structure and ground state.", "The gap in r²SCAN is typically 20 to 30% too narrow, by our tests."], "caution": "Some of these results are doubtful; see the notes after them.", "structure": {"cell": {"a": 5.268, "b": 11.015, "c": 5.464, "beta": 92.37}, "sites": [["Ba", "4e", 0.0149, 0.1263, 0.2418], ["Sn", "4e", 0.4893, 0.6285, 0.7556], ["O", "4e", 0.1221, 0.1288, 0.7329], ["O", "4e", 0.448, 0.6979, 0.1063]], "relaxed_in": "r²SCAN", "starting_structure": "a calculated one from the Open Quantum Materials Database"}, "values": {"infrared_active_lines": 21, "strongest_line_cm-1": 495, "its_intensity_km_per_mol": 653, "total_intensity_km_per_mol": 3000, "highest_polar_longitudinal_frequency_cm-1": 619, "lines": [{"frequency_cm-1": 47, "symmetry": "Ag", "relative_intensity": null, "raman_active": true, "kinetic_energy": "Ba 60%, Sn 33%"}, {"frequency_cm-1": 52, "symmetry": "Ag", "relative_intensity": null, "raman_active": true, "kinetic_energy": "Sn 56%, Ba 34%"}, {"frequency_cm-1": 58, "symmetry": "Au (∥ b)", "relative_intensity": 0, "raman_active": false, "kinetic_energy": "Ba 62%, Sn 24%"}, {"frequency_cm-1": 67, "symmetry": "Bg", "relative_intensity": null, "raman_active": true, "kinetic_energy": "Ba 92%"}, {"frequency_cm-1": 74, "symmetry": "Ag", "relative_intensity": null, "raman_active": true, "kinetic_energy": "Ba 36%, Sn 35%, O 29%"}, {"frequency_cm-1": 76, "symmetry": "Au (∥ b)", "relative_intensity": 5, "raman_active": false, "kinetic_energy": "Ba 71%, Sn 23%"}, {"frequency_cm-1": 77, "symmetry": "Bg", "relative_intensity": null, "raman_active": true, "kinetic_energy": "Sn 67%, Ba 21%"}, {"frequency_cm-1": 83, "symmetry": "Au (∥ b)", "relative_intensity": 2, "raman_active": false, "kinetic_energy": "Ba 71%, Sn 19%"}, {"frequency_cm-1": 84, "symmetry": "Bu (⊥ b)", "relative_intensity": 10, "raman_active": false, "kinetic_energy": "Ba 52%, Sn 30%, O 18%"}, {"frequency_cm-1": 90, "symmetry": "Bg", "relative_intensity": null, "raman_active": true, "kinetic_energy": "Ba 70%, Sn 21%"}, {"frequency_cm-1": 98, "symmetry": "Bu (⊥ b)", "relative_intensity": 3, "raman_active": false, "kinetic_energy": "Ba 58%, Sn 36%"}, {"frequency_cm-1": 100, "symmetry": "Bg", "relative_intensity": null, "raman_active": true, "kinetic_energy": "Ba 72%, Sn 19%"}, {"frequency_cm-1": 100, "symmetry": "Ag", "relative_intensity": null, "raman_active": true, "kinetic_energy": "Ba 59%, Sn 29%"}, {"frequency_cm-1": 108, "symmetry": "Ag", "relative_intensity": null, "raman_active": true, "kinetic_energy": "Ba 56%, Sn 31%"}, {"frequency_cm-1": 115, "symmetry": "Bu (⊥ b)", "relative_intensity": 18, "raman_active": false, "kinetic_energy": "Ba 64%, Sn 21%, O 15%"}, {"frequency_cm-1": 118, "symmetry": "Au (∥ b)", "relative_intensity": 5, "raman_active": false, "kinetic_energy": "Sn 61%, Ba 22%, O 17%"}, {"frequency_cm-1": 126, "symmetry": "Bg", "relative_intensity": null, "raman_active": true, "kinetic_energy": "Sn 74%, O 17%"}, {"frequency_cm-1": 136, "symmetry": "Ag", "relative_intensity": null, "raman_active": true, "kinetic_energy": "Ba 47%, Sn 31%, O 22%"}, {"frequency_cm-1": 139, "symmetry": "Au (∥ b)", "relative_intensity": 4, "raman_active": false, "kinetic_energy": "O 84%"}, {"frequency_cm-1": 144, "symmetry": "Bu (⊥ b)", "relative_intensity": 2, "raman_active": false, "kinetic_energy": "Sn 58%, Ba 26%, O 16%"}, {"frequency_cm-1": 149, "symmetry": "Bg", "relative_intensity": null, "raman_active": true, "kinetic_energy": "O 54%, Sn 24%, Ba 21%"}, {"frequency_cm-1": 150, "symmetry": "Ag", "relative_intensity": null, "raman_active": true, "kinetic_energy": "O 77%, Sn 17%"}, {"frequency_cm-1": 153, "symmetry": "Au (∥ b)", "relative_intensity": 0, "raman_active": false, "kinetic_energy": "Sn 68%, Ba 16%, O 16%"}, {"frequency_cm-1": 164, "symmetry": "Bg", "relative_intensity": null, "raman_active": true, "kinetic_energy": "Sn 52%, O 37%"}, {"frequency_cm-1": 189, "symmetry": "Bu (⊥ b)", "relative_intensity": 12, "raman_active": false, "kinetic_energy": "O 82%"}, {"frequency_cm-1": 211, "symmetry": "Ag", "relative_intensity": null, "raman_active": true, "kinetic_energy": "O 96%"}, {"frequency_cm-1": 212, "symmetry": "Bu (⊥ b)", "relative_intensity": 33, "raman_active": false, "kinetic_energy": "O 90%"}, {"frequency_cm-1": 217, "symmetry": "Au (∥ b)", "relative_intensity": 26, "raman_active": false, "kinetic_energy": "O 81%, Sn 18%"}, {"frequency_cm-1": 256, "symmetry": "Bg", "relative_intensity": null, "raman_active": true, "kinetic_energy": "O 86%"}, {"frequency_cm-1": 269, "symmetry": "Au (∥ b)", "relative_intensity": 3, "raman_active": false, "kinetic_energy": "O 89%"}, {"frequency_cm-1": 281, "symmetry": "Ag", "relative_intensity": null, "raman_active": true, "kinetic_energy": "O 60%, Sn 39%"}, {"frequency_cm-1": 286, "symmetry": "Bg", "relative_intensity": null, "raman_active": true, "kinetic_energy": "O 97%"}, {"frequency_cm-1": 311, "symmetry": "Ag", "relative_intensity": null, "raman_active": true, "kinetic_energy": "O 90%"}, {"frequency_cm-1": 312, "symmetry": "Bu (⊥ b)", "relative_intensity": 18, "raman_active": false, "kinetic_energy": "O 73%, Sn 26%"}, {"frequency_cm-1": 323, "symmetry": "Bu (⊥ b)", "relative_intensity": 23, "raman_active": false, "kinetic_energy": "O 92%"}, {"frequency_cm-1": 367, "symmetry": "Au (∥ b)", "relative_intensity": 40, "raman_active": false, "kinetic_energy": "O 90%"}, {"frequency_cm-1": 401, "symmetry": "Bg", "relative_intensity": null, "raman_active": true, "kinetic_energy": "O 93%"}, {"frequency_cm-1": 448, "symmetry": "Au (∥ b)", "relative_intensity": 7, "raman_active": false, "kinetic_energy": "O 88%", "motion": "stretches Sn–O"}, {"frequency_cm-1": 455, "symmetry": "Bg", "relative_intensity": null, "raman_active": true, "kinetic_energy": "O 89%", "motion": "stretches Sn–O"}, {"frequency_cm-1": 472, "symmetry": "Bu (⊥ b)", "relative_intensity": 96, "raman_active": false, "kinetic_energy": "O 90%", "motion": "stretches Sn–O"}, {"frequency_cm-1": 480, "symmetry": "Ag", "relative_intensity": null, "raman_active": true, "kinetic_energy": "O 90%", "motion": "stretches Sn–O"}, {"frequency_cm-1": 492, "symmetry": "Ag", "relative_intensity": null, "raman_active": true, "kinetic_energy": "O 93%", "motion": "stretches Sn–O"}, {"frequency_cm-1": 495, "symmetry": "Bu (⊥ b)", "relative_intensity": 100, "raman_active": false, "kinetic_energy": "O 94%", "motion": "stretches Sn–O"}, {"frequency_cm-1": 569, "symmetry": "Au (∥ b)", "relative_intensity": 52, "raman_active": false, "kinetic_energy": "O 95%", "motion": "stretches Sn–O"}, {"frequency_cm-1": 621, "symmetry": "Bg", "relative_intensity": null, "raman_active": true, "kinetic_energy": "O 93%", "motion": "stretches Sn–O"}]}, "ground_state": {"method": "r²SCAN", "program": "dft", "energy_above_hull_meV_per_atom": 89, "magnetic_order": "none"}, "notes_on_the_results": {"notes": ["The second strongest line, at 472 cm⁻¹, is 96% as strong as the strongest, so a small error could make them change places.", "The Born charges, as means over directions and each element's atoms, are 2.78 for Ba, 2.30 for Sn and −2.54 for O. A line's dipole needn't follow from the mean Born charges, since their principal values run from −4.24 to −1.64 for O."]}, "run_times": {"this_property": ["r²SCAN DFPT Γ-point phonons, permittivity and Born charges with their ground state (16 atoms, 48 k-points, further k-points of its own for the field's response): 54 s on 16 vCPUs (AMD EPYC)."]}}